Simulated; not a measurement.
{"formula": "NaMoSbO5", "space_group": "P2_1/c", "property": "spin–orbit splittings at the band edges", "method": {"name": "r²SCAN with spin–orbit coupling", "program": "dft", "known_error": "In our tests on 11 semiconductors with no atom heavier than tellurium, r²SCAN's split-off energies were typically 5% under the measured ones (in Carrier and Wei, arXiv:cond-mat/0403409), while its gaps are usually too narrow, and its spin splittings have had only one test against measurement (Sakano et al., arXiv:1205.3005)."}, "notes": ["The bands, and so the gap, were made self-consistent with spin–orbit coupling, with no atom moved.", "The crystal has an inversion, which with time reversal keeps every level twofold, so no band's spins are split.", "Coordinates of k are in the reciprocal axes of the conventional cell.", "The remaining notes are on the crystal's structure and ground state.", "In a wide-gap oxide of Ti, V, Nb, Ta, Mo or W, the gap in r²SCAN is typically 0 to 15% below the measured edge of absorption, by our tests."], "structure": {"cell": {"a": 8.567, "b": 10.89, "c": 5.636, "beta": 102.42}, "sites": [["Na", "4e", 0.0854, 0.1401, 0.0307], ["Mo", "4e", 0.2002, 0.5926, 0.0597], ["Sb", "4e", 0.4513, 0.1609, 0.8275], ["O", "4e", 0.0634, 0.6846, 0.1646], ["O", "4e", 0.1243, 0.5455, 0.7625], ["O", "4e", 0.2452, 0.0425, 0.7512], ["O", "4e", 0.3374, 0.2368, 0.0587], ["O", "4e", 0.3852, 0.6726, 0.0748]], "relaxed_in": "r²SCAN", "starting_structure": "a measured one from the Crystallography Open Database"}, "values": {"r²SCAN_gap_without_the_coupling_eV": 3.59, "r²SCAN_gap_with_the_coupling_eV": 3.58, "valence_top_at": "near k = (0.54, 0, −0.46)", "conduction_bottom_at": "near k = (0.5, 0.42, 0)", "valence_spin_splitting_meV": 0, "valence_spin_splitting_coefficient_α_eV_Å": 0, "conduction_spin_splitting_meV": 0, "conduction_spin_splitting_coefficient_α_eV_Å": 0}, "ground_state": {"method": "r²SCAN", "program": "dft", "energy_above_hull_meV_per_atom": 0, "magnetic_order": "none"}, "notes_on_the_results": {"notes": ["Without the coupling, neither edge is a threefold level that lies clear of the other bands, so no split-off energy is given."]}, "run_times": {"this_property": ["r²SCAN+SOC single point with band energies (32 atoms, 20 k-points, with a search for the band edges over many further k-points): 35 s on 16 vCPUs (AMD EPYC)."]}}